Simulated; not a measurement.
{"property": "how strain changes a point defect's energies", "host": "fcc Ag", "formula": "Ag", "defect": "Pt on a site of Ag", "symbol": "Pt_Ag", "method": "Plane-wave PAW DFT, in a supercell of 108 sites with 6×6×6 k-points, Methfessel–Paxton smearing of 0.2 eV and the defect's own symmetry, at 0 K and without vibrations, dispersion or spin–orbit coupling. It started on that site and was rattled and relaxed, and no other site was searched. PBEsol relaxed the atoms to 0.005 eV/Å without strain, and to 0.01 at each strain of the series. r²SCAN and RPBE each moved the atoms again, without strain. Each method has its own lattice and elastic constants, and its cutoff's middle is 390 eV in PBEsol, 570 eV in r²SCAN and 390 eV in RPBE. Each relaxed cell was searched for lower electronic states of that symmetry. A strained one starts from the unstrained structure and magnetic order, so another form may come lower under strain. Dipoles come from the stress less the perfect supercell's, averaged over the defect's own symmetry.", "known_error": "On about 4×4×4 k-points the main method (PBEsol, or RPBE in Fe, Co and Ni) missed 63 measured volumes of solutes and vacancies in elemental metals by just over 25% of their mean size on average, with every clear sign right, which narrowly fails a mark that was set beforehand. It was worst in iron and for both vacancies that were checked, whose contractions came out about twice the measured ones. No compound was checked. The series' departures from straight lines depend on the k-mesh, and are unsure.", "definitions": "Strain and stress are positive in tension. The conventional cell's a lies along x and its b in the plane of x and y, and tensors are listed as xx, yy, zz, yz, xz and xy. The elastic dipole is minus the formation energy's slope in the strain, with the atoms' chemical potentials fixed. The relaxation volume is that energy's slope in the pressure, where 1 Å³ is 6.24 meV/GPa. It's the crystal's change of volume at a fixed number of sites. An atom's listed neighbours are only its nearest, and may leave out bonds that are over about a tenth longer. Under biaxial strain the crystal is a film on the named plane with a free face, and under uniaxial stress a bar along the named direction with free sides, both by linear elasticity.", "notes": ["In this host even 6×6×6 k-points leave a solute's relaxation volume somewhat uncertain. "], "host_crystal": {"space_group": "Fm-3m", "a_b_c_Å": {"PBEsol": [4.054, 4.054, 4.054], "r²SCAN": [4.105, 4.105, 4.105], "RPBE": [4.211, 4.211, 4.211]}, "volume_per_atom_Å3": {"PBEsol": 16.65, "r²SCAN": 17.29, "RPBE": 18.67}, "bulk_modulus_GPa": {"PBEsol": 119, "r²SCAN": 103, "RPBE": 74}, "elastic_constants_in_PBEsol_GPa": {"C11": 144, "C12": 106, "C44": 53}}, "structure_in_PBEsol": {"point_group_within_0.04_Å": "m-3m", "in_words": "One Pt has 12 Ag at 2.85 Å, and lies on a site of Ag, which in the perfect crystal has 12 neighbours at a mean 2.87 Å.", "nearest_atoms_Å": ["Pt 0.00 0.00 0.00", "Ag 0.00 -2.01 2.01", "Ag -2.01 2.01 0.00", "Ag -2.01 0.00 2.01", "Ag 0.00 2.01 2.01", "Ag 2.01 -2.01 0.00", "Ag -2.01 0.00 -2.01", "Ag 0.00 2.01 -2.01", "Ag 2.01 2.01 0.00", "Ag 2.01 0.00 -2.01", "Ag -2.01 -2.01 0.00", "Ag 2.01 0.00 2.01", "Ag 0.00 -2.01 -2.01"]}, "Bader_charges_and_volumes_in_PBEsol": "Pt -0.42 e and 18.9 Å³", "elastic_dipole_eV": {"PBEsol": [-1.9, -1.9, -1.9, 0.0, 0.0, 0.0], "r²SCAN": [-2.0, -2.0, -2.0, 0.0, 0.0, 0.0], "RPBE": [-2.1, -2.1, -2.1, 0.0, 0.0, 0.0]}, "relaxation_volume_Å3": {"PBEsol": -2.5, "r²SCAN": -3.1, "RPBE": -4.6}, "slopes_of_the_formation_energy": {"meV_per_%_of_biaxial_strain": {"(1 1 1)": {"PBEsol": 21, "r²SCAN": 22, "RPBE": 24}}, "meV_per_%_of_strain_under_uniaxial_stress": {"[1 0 0]": {"PBEsol": 3, "r²SCAN": 3, "RPBE": 3}}}, "agreement_of_the_methods": "Each of the defect's volumes and slopes has 3 methods. Of the 2 that aren't close to zero, they agree on every sign, and their range is a median 30% of the largest size.", "series_in_PBEsol": {"hydrostatic_pressure": {"volume_change_%": [-1.5, 0.0, 1.5], "pressure_GPa": [1.87, 0.0, -1.7], "defect": {"change_in_formation_energy_meV": [-28, 0, 28], "mean_distance_from_Pt_to_its_12_nearest_Ag_Å": [2.834, 2.847, 2.86]}}, "biaxial_strain_on_(1 1 1)": {"strain_%": [-2.0, -1.0, 0.0, 1.0, 2.0], "stress_GPa": [-4.72, -2.18, 0.0, 1.84, 3.35], "volume_change_per_unit_strain": 1.12, "defect": {"change_in_formation_energy_meV": [-14, -12, 0, 29, 67], "mean_distance_from_Pt_to_its_12_nearest_Ag_Å": [2.828, 2.837, 2.847, 2.857, 2.865]}}, "uniaxial_stress_along_[1 0 0]": {"strain_%": [-1.0, 0.0, 1.0], "stress_GPa": [-0.51, 0.0, 0.56], "volume_change_per_unit_strain": 0.15, "defect": {"change_in_formation_energy_meV": [-1, 0, 5], "mean_distance_from_Pt_to_its_12_nearest_Ag_Å": [2.845, 2.847, 2.848]}}}, "run_times": ["PBEsol relaxation, in the DFT code (108 atoms): 205 s on 16 vCPUs (Intel Xeon).", "PBEsol relaxation and search for lower states of the perfect supercell, in the DFT code (108 atoms): 148 s on 16 vCPUs (AMD EPYC).", "PBEsol relaxation and search for lower states, in the DFT code (108 atoms): 451 s on 16 vCPUs (Intel Xeon).", "PBEsol relaxations and searches for lower states under strain of the perfect supercell, in the DFT code, 2 runs (108 atoms): 435 to 941 s each on 16 vCPUs (AMD EPYC).", "PBEsol relaxations and searches for lower states under strain, in the DFT code, 2 runs (108 atoms): 389 to 1,999 s each on 16 vCPUs (AMD EPYC, Intel Xeon).", "PBEsol relaxations and searches for lower states under strain of the perfect supercell, in the DFT code, in which at least one calculation stopped for want of memory (108 atoms): 2,046 s on 16 vCPUs (AMD EPYC).", "PBEsol relaxations and searches for lower states under strain of the perfect supercell, in the DFT code (108 atoms): 1,536 s on 32 vCPUs (Intel Xeon).", "PBEsol relaxations and searches for lower states under strain, in the DFT code, in which at least one calculation stopped for want of memory (108 atoms): 497 s on 16 vCPUs (AMD EPYC).", "PBEsol relaxations and searches for lower states under strain, in the DFT code (108 atoms): 900 s on 32 vCPUs (AMD EPYC).", "r²SCAN relaxation and search for lower states of the perfect supercell, in the DFT code (108 atoms): 172 s on 16 vCPUs (AMD EPYC).", "r²SCAN relaxation and search for lower states, in the DFT code (108 atoms): 824 s on 16 vCPUs (Intel Xeon).", "RPBE relaxation and search for lower states of the perfect supercell, in the DFT code (108 atoms): 187 s on 16 vCPUs (AMD EPYC).", "RPBE relaxation and search for lower states, in the DFT code (108 atoms): 168 s on 16 vCPUs (AMD EPYC)."]}